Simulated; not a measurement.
{"subject": "Diffusion of one Cu adatom on Co(0001) under 3% of biaxial tension", "series": ["Adatoms on Co(0001) under 3% of biaxial tension, in which the adatom changes", "Cu adatoms on Co(0001), under strain, in which the biaxial strain changes"], "substrate": "The cell has Co₆₄ and one adatom, in 10.36 × 10.36 Å at 60°, and is 22.0 Å high. It was cut from the hcp crystal (a = 2.516 Å in RPBE, and r²SCAN+rVV10's c/a of 1.626), with close-packed rows along x, and its lowest 32 atoms are held. In RPBE the slab's moments of over 0.3 μB are all parallel. The clean slab was relaxed in each semilocal method, also from one random shake, which found nothing lower by over 0.02 eV. No other reconstruction was tried, whatever the real face does.", "method": {"RPBE": "Plane-wave PAW in the DFT code, with a cutoff of 420 eV (the middle of a smooth one), 3 × 3 k-points centred on Γ, Gaussian smearing of 0.15 eV extrapolated to zero, and a dipole correction. Spin is collinear, with a free moment. Each site and saddle is converged to 0.03 eV/Å on DFT's own forces, and each saddle's DFT curvature along its path is negative or nearly zero, unless a doubt says otherwise. Forces had an SCF tolerance of 1e-6 eV an atom, which is looser than the default. Each energy had the default, and the program's search for lower electronic states. In a magnetic slab that search keeps the order of the slab's moments.", "r²SCAN+rVV10": "Converged in the same way at its own lattice constant (-2.1%), with a cutoff of 510 eV. Its points began at RPBE's, and it had no search of its own for other sites or paths.", "search": "The learned potential PET-OMat-S v1.0.0, corrected to this case's 9 RPBE points, proposed the structures. From 6 unlike places it found 2 sites and traced 1 path between sites, and 4 exchanges with one surface atom, of which DFT followed the lowest if it came within about 0.6 eV of the hops. Every energy here is DFT's, but which sites a saddle joins, and the stability of each point in other directions, rest on that corrected potential. An exchange that DFT didn't follow can still end far below the adatom's lowest site.", "left_out": "The energies have no zero-point or thermal part, and no spin–orbit coupling. The cell is neutral, and the surface has no defects but those named."}, "known_errors": ["No measurement on a strained, capped, alloyed or partly covered metal was compared. Against 87 measured barriers on flat faces, mostly of metals, r²SCAN+rVV10's median error is 26% (0.08 eV), more often too high than too low, which misses our mark of 20%. Between cases that share an adatom or a substrate and differ by over 0.1 eV, it has the right order in 169 of 186 pairs, with a mean error of 47% of the mean difference. The measurements have errors too, and those of different laboratories sometimes differ severalfold. On the 67 that all three have, the median errors are 25% in r²SCAN+rVV10, 26% in PBEsol and 19% in RPBE.", "Against 26 measured adsorption energies of metal atoms, nearly all on metals, r²SCAN+rVV10's median error is 26% (0.53 eV; always guessing the measured median gives 15%), and it binds too strongly in 21. That misses our mark of 10%.", "A harder search from other starts, begun on another potential, was made for 24 random cases of this sort. It changed none of 31 barriers by over 0.03 eV, and 2 more had a value in only one of the searches. Rearranged structures are only met by chance, and it met one over 0.1 eV below the usual search's lowest in 1 of those cases. In one its lowest site was 1.6 eV (20%) higher.", "In 15 random cases on flat metals, two more layers with a finer k-mesh and more vacuum changed barriers by a mean of 0.01 eV (2% of their mean size) and at most 0.03 eV, and adsorption energies by a mean of 0.04 eV (1% or less of their mean size) and at most 0.14 eV. In 1 case the larger cell gave no barrier. In one more the two cells' lowest sites were unlike structures, 2.8 eV apart.", "In 11 random cases on flat metals, a wider cell changed barriers by a mean of 0.01 eV (3% of their mean size) and at most 0.07 eV, and adsorption energies by a mean of 0.04 eV (1% of their mean size) and at most 0.11 eV. In one more the two cells' lowest sites were unlike structures, 1.1 eV apart."], "meanings": "An adsorption energy is from the clean slab and the free atom, and is negative where the atom binds. A barrier for hopping is the highest saddle on the lowest route that was found from the adatom's lowest site to a copy of it, less that site's energy. A structure counts as rearranged, and not as a site, if an atom of the slab has left its place, or if the adatom lies over 2 Å below where it would touch the slab from above (by covalent radii).", "energies_eV": {"barrier for hopping, in the easiest direction": {"RPBE": 0.069, "r²SCAN+rVV10": 0.074}, "adsorption energy": {"RPBE": -2.539, "r²SCAN+rVV10": -3.339}}, "rates_per_second": {"about": "At 25, 100, 250 and 400 °C, for crossing one copy of that saddle from the site that its barrier counts from, by transition-state theory with no tunnelling or recrossing. Every method takes RPBE's prefactors, which treat the adatom alone, on a held slab, as a quantum harmonic oscillator. The prefactors haven't been checked against measurements, and an error of 0.1 eV in a barrier changes a rate 49-fold at 25 °C and 5.6-fold at 400 °C.", "hopping, in the easiest direction": {"prefactor": "1.7e12, 1.7e12, 1.7e12, 1.7e12 (from vibrations of 2.3, 2.3 and 5.1 THz at the site, and 3.0 and 5.1 THz across the saddle)", "RPBE": "1.2e11, 2.0e11, 3.7e11, 5.3e11", "r²SCAN+rVV10": "9.7e10, 1.7e11, 3.3e11, 4.8e11"}}, "routes_in_RPBE": {"barrier for hopping, in the easiest direction": "Routes of this height span the whole plane. On the corrected potential one of them has 2 moves, of 1.5 and 1.5 Å, and advances by (1.3, 2.2) Å."}, "sites_and_saddles_in_RPBE": {"lowest site": {"place": "an hcp hollow (above an atom of the second layer)", "nearest_neighbours_A": "3 Co at 2.44", "height_over_the_clean_slab's_outermost_atom_A": 1.91, "most_displaced_atom_of_the_slab": "Co, by 0.03 Å", "adatom's_Bader_charge_e": -0.03, "adatom's_Hirshfeld_moment_muB_along_the_top_layer's": 0.09, "change_in_the_work_function_eV": -0.3, "atoms_around_the_adatom_A": "Cu 0.00 0.00 0.00; Co 1.32 -0.76 -1.90; Co 0.00 1.53 -1.90; Co -1.32 -0.76 -1.90; Co 2.58 1.49 -1.90; Co 0.00 -2.98 -1.90; Co -2.59 1.49 -1.90; Co 0.00 0.00 -3.84"}, "saddle of the hop": {"energy_over_the_lowest_site_eV": 0.069, "place": "a bridge", "nearest_neighbours_A": "2 Co at 2.38, 1 Co at 2.85", "height_over_the_clean_slab's_outermost_atom_A": 1.93, "most_displaced_atom_of_the_slab": "Co, by 0.07 Å", "adatom's_Bader_charge_e": -0.03, "adatom's_Hirshfeld_moment_muB_along_the_top_layer's": 0.06, "change_in_the_work_function_eV": -0.3, "adatom's_rough_share_of_the_motion_along_the_path": 0.99, "atoms_around_the_adatom_A": "Cu 0.00 0.00 0.00; Co -0.63 -1.20 -1.96; Co 0.72 1.15 -1.96; Co -1.85 1.07 -1.88; Co 1.94 -1.12 -1.88; Co -3.20 -1.15 -1.93; Co -0.60 3.34 -1.93; Co 0.69 -0.40 -3.86; Co 0.69 -3.40 -1.93; Co 3.29 1.10 -1.93"}, "other site 1": {"energy_over_the_lowest_site_eV": 0.025, "place": "an fcc hollow (above no atom of the second layer)", "nearest_neighbours_A": "3 Co at 2.45", "height_over_the_clean_slab's_outermost_atom_A": 1.94, "most_displaced_atom_of_the_slab": "Co, by 0.02 Å", "adatom's_Bader_charge_e": -0.03, "adatom's_Hirshfeld_moment_muB_along_the_top_layer's": 0.04, "change_in_the_work_function_eV": -0.3, "atoms_around_the_adatom_A": "Cu 0.00 0.00 0.00; Co 1.31 0.76 -1.93; Co -0.01 -1.51 -1.93; Co -1.32 0.76 -1.93; Co 2.57 -1.49 -1.93; Co -0.01 2.98 -1.93; Co -2.59 -1.49 -1.93; Co 1.29 -0.75 -3.87; Co 0.00 1.50 -3.87; Co -1.30 -0.75 -3.87"}}, "clean_surface": {"work_function_eV": {"RPBE": 4.61, "r²SCAN+rVV10": 4.91}, "top_layer's_d_band_centre_from_the_Fermi_level_eV": {"RPBE": {"Co": -1.32}}, "largest_Hirshfeld_moment_of_an_atom_muB": {"RPBE": 1.84, "r²SCAN+rVV10": 1.9}}, "free_atom": {"moment_muB": {"RPBE": 1.0, "r²SCAN+rVV10": 1.0}}, "run_times": ["r²SCAN+rVV10 relaxation of a bulk metal in the DFT code (2 atoms): 14 s on 8 vCPUs (AMD EPYC).", "r²SCAN+rVV10 relaxation of a clean slab (64 atoms): 329 s on 16 vCPUs (AMD EPYC).", "RPBE relaxation of a bulk metal in the DFT code (2 atoms): 13 s on 8 vCPUs (AMD EPYC).", "RPBE relaxation of a clean slab, 2 runs (64 atoms): 28 to 183 s each on 16 vCPUs (AMD EPYC).", "search for sites and paths on the learned potential PET-OMat-S v1.0.0 (65 atoms): 188 s on 8 vCPUs (Intel Xeon).", "RPBE single points that steer the search in the DFT code, 3 runs (65 atoms): 111 to 222 s each on 16 vCPUs (AMD EPYC, Intel Xeon).", "search for sites and paths on the learned potential PET-OMat-S v1.0.0, corrected to the DFT points so far, 2 runs (65 atoms): 108 to 147 s each on 8 vCPUs (AMD EPYC, Intel Xeon).", "RPBE points that settle a minimum, and its search for lower states, in the DFT code, 2 runs (65 atoms): 658 to 989 s each on 16 vCPUs (Intel Xeon).", "RPBE points that settle a saddle, and its search for lower states, in the DFT code (65 atoms): 1,195 s on 16 vCPUs (Intel Xeon).", "RPBE single point of a clean slab, with the search for lower states, in the DFT code (64 atoms): 162 s on 16 vCPUs (AMD EPYC).", "RPBE states of a free atom in the DFT code (1 atoms): 11 s on 8 vCPUs (AMD EPYC).", "RPBE single points for the adatom's vibrations in the DFT code, 2 runs (65 atoms): 241 to 493 s each on 16 vCPUs (AMD EPYC, Intel Xeon).", "r²SCAN+rVV10 single point of a clean slab, with the search for lower states, in the DFT code (64 atoms): 277 s on 16 vCPUs (AMD EPYC).", "r²SCAN+rVV10 states of a free atom in the DFT code (1 atoms): 30 s on 8 vCPUs (AMD EPYC).", "r²SCAN+rVV10 points that settle a minimum, and its search for lower states, in the DFT code, 2 runs (65 atoms): 423 to 843 s each on 16 vCPUs (AMD EPYC, Intel Xeon).", "r²SCAN+rVV10 points that settle a saddle, and its search for lower states, in the DFT code (65 atoms): 1,081 s on 16 vCPUs (AMD EPYC 9755)."]}